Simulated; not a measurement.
{"formula": "BiB3O6", "space_group": "C2", "property": "relaxed structure and ground state", "method": {"name": "AM05", "program": "VASP 6.6.1", "in_general": "The crystal is relaxed with density functional theory in VASP, a plane-wave PAW code, using AM05, a GGA functional, with spin. DFT starts from a learned potential's guess (PET-MAD or PET-OMat) where that lies near the starting structure, and from the starting structure too where the guess goes far. A few collinear magnetic orders are tried wherever a moment survives, and the relaxation keeps the starting symmetry unless such an order lowers it. All this is at 0 K, for perfectly ordered crystals, without zero-point energy, spin–orbit coupling, a Hubbard U or long-range dispersion forces. VASP gives the energies, forces and stresses, and our own optimiser moves the atoms and the cell, with the stress corrected for the finite cutoff.", "caveats": ["Spin–orbit coupling, which is left out, may narrow this gap. In our tests on 266 insulators with bismuth, pooled over methods from PBE and r²SCAN to hybrids and G₀W₀, it took 0.45 eV off the gap in the median, and up to 1.7."]}, "structure": {"cell": {"a": 6.853, "b": 5.524, "c": 6.642, "beta": 104.98}, "sites": [["Bi", "2a", 0, 0, 0], ["B", "2b", 0, 0.7658, 0.5], ["B", "4c", 0.2518, 0.5965, 0.3058], ["O", "4c", 0.0933, 0.9254, 0.6818], ["O", "4c", 0.1559, 0.6132, 0.4573], ["O", "4c", 0.2159, 0.7237, 0.1219]], "relaxed_in": "AM05", "starting_structure": "a measured one from the Crystallography Open Database", "before_relaxation": {"space_group": "C2", "cell": {"a": 7.116, "b": 4.993, "c": 6.508, "beta": 105.62}, "sites": [["Bi", "2a", 0, 0, 0], ["B", "2b", 0, 0.709, 0.5], ["B", "4c", 0.248, 0.556, 0.306], ["O", "4c", 0.092, 0.885, 0.684], ["O", "4c", 0.146, 0.541, 0.451], ["O", "4c", 0.208, 0.706, 0.124]]}}, "values": {"volume_Å3_per_atom": 12.14, "density_g_per_cm3": 4.61, "band_gap_eV": 4.06, "least_direct_gap_eV": 4.32, "magnetic_order": "none"}, "measured": ["Measured at an unlisted temperature: a = 7.116 Å, b = 4.993 Å, c = 6.508 Å and β = 105.62° (Acta Crystallographica C 40, 343, 1984; COD 2018871). The relaxed volume is 9.1% larger. In the measured cell, the relaxed fractional coordinates put every atom within 0.20 Å of its measured place."], "notes_on_the_results": {"notes": ["Relaxed BiB₃O₆: space group C2, 10 atoms in the primitive cell, 12.14 Å³ per atom, 4.61 g/cm³", "Neighbours: Bi has 6 O (2 at 2.13, 2 at 2.40 and 2 at 2.61 Å, the nearest two 89° apart). B1 has 4 O (2 at 1.45 and 2 at 1.50 Å). B2 has 3 O (1 at 1.34, 1 at 1.37 and 1 at 1.41 Å). O1 has 2 B at 1.41 and 1.50 Å (127° apart) and 1 Bi at 2.40 Å. O2 has 2 B at 1.34 and 1.45 Å (136° apart). O3 has 1 B at 1.37 Å and 2 Bi at 2.13 and 2.61 Å.", "Elemental O couldn't be calculated in AM05, so there is no formation energy.", "Magnetism: no moments survive from a start with parallel spins.", "Band gap (AM05): 4.06 eV, indirect, from the zone-boundary point k = (1, 0, 0) to the zone-boundary point k = (0, 0, 0.5). The least direct gap is 4.32 eV, at the zone-boundary point k = (1, 0, 0). Spin–orbit coupling, which is left out, may narrow this gap. In our tests on 266 insulators with bismuth, pooled over methods from PBE and r²SCAN to hybrids and G₀W₀, it took 0.45 eV off the gap in the median, and up to 1.7. Here k is in the reciprocal axes of the conventional cell."]}, "run_times": {"this_calculation": ["VASP, AM05 single point, 2 runs (10 atoms): 34 s (192 k-points) and 43 s (48 k-points, spin-polarised, light settings) on 16 vCPUs (AMD EPYC).", "The learned potential PET-OMat, finite-difference Hessian to precondition DFT's relaxation, 2 runs (10 atoms): 11 to 12 s each on 4 vCPUs (AMD EPYC).", "VASP, AM05 relaxation, 2 runs (10 atoms, 48 k-points): 99 s (8 steps) and 1.7 min (3 steps) on 16 vCPUs.", "VASP, AM05 single point with band energies (10 atoms, 75 k-points, bands at 194 k-points): 75 s on 16 vCPUs (AMD EPYC).", "Together these used 96 vCPU-minutes."]}}